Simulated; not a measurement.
{"formula": "CuAlS2", "space_group": "P-4m2", "property": "point defect", "of": {"defect": "S on Al's site"}, "method": {"name": "r²SCAN supercell at one k-point, searched from several starting structures in PBEsol, corrected for its size, and set against HSE06's band edges", "program": "VASP 6.6.1, with our DFT code for the band edges and the permittivity, and pydefect 0.10.1 for the correction"}, "notes": ["Charges from +3 to −3 were calculated, in a supercell of 48 atoms whose images lie 9.9 Å apart. There, at one mean-value k-point, away from Γ, VASP relaxed 24 defect structures with PBEsol, and then, with r²SCAN, the best at each charge that the defect held. A relaxation stops, often at its first step in the second functional, once it is predicted to gain under 4 meV more in the first or 8 meV in the second, and that gain is counted. One that runs out of steps may have up to 50 meV left. The size correction (after Kumagai and Oba) uses a static permittivity of 7.7 to 8.2 by axis.", "The remaining notes are on the crystal's structure and ground state.", "r²SCAN puts Cu's and Ag's filled d levels too high, so such a compound's gap is typically 0.6 to 1.1 eV too narrow, and can close."], "caution": "Some of these results are doubtful; see the notes after them.", "structure": {"cell": {"a": 3.709, "c": 5.326}, "sites": [["Cu", "1a", 0, 0, 0], ["Al", "1c", 0.5, 0.5, 0.5], ["S", "2g", 0, 0.5, 0.2529]], "relaxed_in": "r²SCAN", "starting_structure": "a calculated one from the Open Quantum Materials Database"}, "values": {"host_band_gap_eV": 2.76, "stable_charges": null, "transition_levels": [{"charges": "+1/0", "above_valence_band_eV": null, "below_conduction_band_eV": null}, {"charges": "0/-1", "above_valence_band_eV": null, "below_conduction_band_eV": null}, {"charges": "-1/-2", "above_valence_band_eV": null, "below_conduction_band_eV": null}, {"charges": "-2/-3", "above_valence_band_eV": null, "below_conduction_band_eV": null}], "formation_energy_with_fermi_level_at_valence_band_top_eV": {"+1": null, "0": null, "-1": null, "-2": 4.78, "-3": 7.24}, "formation_energy_with_fermi_level_in_mid_gap_eV": null, "growth_for_these_energies": {"favours_the_defect": "most", "chemical_potentials_from_elements_at_0_K_eV": {"S": 0.0, "Al": -3.19}, "in_equilibrium_with": ["elemental S", "solid Cu₂AlS₃ from Alexandria"]}, "opposite_growth": {"chemical_potentials_from_elements_at_0_K_eV": {"S": -1.34, "Al": -1.15}, "in_equilibrium_with": ["elemental Cu", "solid CuAl₅S₈ from the Materials Project"], "adds_to_formation_energy_eV": 3.38}, "unpaired_electrons": {"+1": null, "0": 1, "-1": 0, "-2": 1, "-3": 0}}, "ground_state": {"method": "r²SCAN", "program": "our DFT code", "energy_above_hull_meV_per_atom": 13, "magnetic_order": "none"}, "notes_on_the_results": {"notes": ["Aligned by the mean electrostatic potential, HSE06's valence-band top lies 0.79 eV below r²SCAN's, and its conduction-band bottom level with r²SCAN's, whose gap is 1.97 eV with the supercell's settings. Unless it is said below, a deep level stays put while those edges move, so its depth changes by that edge's shift.", "At a charge of +1, with two unpaired electrons and 62% of the atoms' spin on four Cu and two S, it has 3 S at 2.11 to 2.50 Å, where Al had 4 S at 2.27 Å (of which 1 S is now 3.11 Å away), and lies 0.8 Å off the site. At a charge of 0, with one unpaired electron and 60% of the atoms' spin on two S and two Cu, it has 3 S at 2.12 to 2.50 Å, where Al had 4 S at 2.27 Å (of which 1 S is now 3.09 Å away), and lies 0.7 Å off the site. At a charge of −1, it has 1 S at 2.09 Å and 1 Al at 2.52 Å, where Al had 4 S at 2.27 Å (of which 3 S are now 2.65 to 3.22 Å away), and lies 1.0 Å off the site. At a charge of −2, with one unpaired electron, it has 1 S at 2.07 Å and 1 Al at 2.32 Å, where Al had 4 S at 2.27 Å (of which 3 S are now 2.83 to 3.28 Å away), and lies 1.2 Å off the site, and one S atom has moved 0.7 Å away from the defect's site. At a charge of −3, it has 2 S at 2.25 to 2.51 Å and 1 Al at 2.39 Å, where Al had 4 S at 2.27 Å (of which 2 S are now 3.28 Å away), and lies 1.3 Å off the site.", "The following capture's numbers are only for information, and aren't settled, since the energy of one of its two charges isn't. At a charge of −2 the defect can capture a hole from the valence-band top, which frees 1.74 eV. The atoms then move, by 2.5 amu^½ Å in mass-weighted distance, and give 0.17 eV to phonons, so the emission peaks at 1.56 eV. Of that relaxation, 0.09 eV is the correction for the cell's size, mostly for the ions' polarisation beyond it. The motion and its forces are only those within the cell. By the forces that set off that motion, the phonons' mean energy is 28 meV. That makes the band 0.16 eV wide at half its height in the cold, and 0.23 eV at 300 K. The classical barrier to capture and the Huang–Rhys factor are too sensitive to the small forces that were left on the initial structure to be given. Any error in HSE06's gap passes into these energies. Stiff modes rule the phonons' mean energy, so a Huang–Rhys factor made from it would be a lower bound. In our tests in GaN, this method's emission peaks were 0.15 to 0.9 eV too low.", "The spin isn't settled, since with no unpaired electrons the charge of +1 lies only about 0.03 eV higher than with two.", "This method gives each carrier all of its band edge's move from r²SCAN to HSE06, or none of it, though a carrier may really take a part. Carriers that several atoms near the defect share are given none, which may leave the calculated state too low at a charge of +2, +1, 0, −1 and −2. Carriers in a wide orbital are given all of it, which raises the calculated state by 0.8 eV at a charge of +2, and may be too much. So the energy at a charge of +2, +1, 0 or −1 turns on that, and isn't settled. That leaves the list of stable charges, the formation energy in mid-gap and the levels (+1/0), (0/−1), (−1/−2) and (−2/−3) unsettled.", "These numbers aren't settled, and are only for information. The charges that came out stable are +1, 0, −1, −2 and −3. With the Fermi level at the valence-band top, the formation energy came out at 2.46 eV at a charge of +2, 1.63 eV at +1, 2.06 eV at 0 and 3.04 eV at −1. Counted from the valence-band top, the runs put the level (+1/0) at 0.43 eV, the level (0/−1) at 0.98 eV, the level (−1/−2) at 1.74 eV and the level (−2/−3) at 2.46 eV. In mid-gap the formation energy came out at 1.66 eV.", "With the Fermi level less than 0.37 eV below the conduction-band bottom its energy is below zero, so it would form until it had pushed the Fermi level back.", "The size correction reaches 2.2 eV, so the energy at a charge of −3 is less sure. Each charge's spin was chosen at a k-point that splits degenerate levels, and in PBEsol unless another came close there, so a higher one may be the true one. Only the nearest neighbours are listed, so longer bonds may be left out. HSE06 often makes so wide a gap too narrow, by a few tenths of an eV or, in the widest, by over 2 eV, so levels may lie further from one edge or both than is given, and one just inside the true gap may be missed. The edges' error also passes into the formation energies of charged states, and of those with a shallow or localised carrier.", "The remaining notes are on the crystal's structure and ground state.", "The crystal lies 13 meV per atom above another structure of this formula, a measured one (COD 9009930) in space group I-42d."], "on_the_method": {"known_error": "This sort of defect wasn't checked systematically, but donors' levels deeper than 0.1 eV were 0.4 eV from measured ones on average, and anion vacancies' 0.6 eV; formation energies were 0.5 eV off for Schottky and Frenkel pairs, nearly all in halides, and a like calculation of neutral oxygen vacancies was 0.8 eV off."}}, "run_times": {"this_property": ["Our DFT code, r²SCAN single point (4 atoms, 108 k-points): 5 s on 4 vCPUs (AMD EPYC).", "Our DFT code, HSE06 single point with band energies (4 atoms, 108 k-points, bands at 1 k-point): 11 s on 16 vCPUs (AMD EPYC).", "Our DFT code, r²SCAN single point with band energies (4 atoms, 256 k-points, bands at 4 k-points): 6 s on 4 vCPUs (AMD EPYC).", "Our DFT code, r²SCAN DFPT Γ-point phonons, permittivity and Born charges with their ground state (4 atoms, 192 k-points, further k-points of its own for the field's response): 41 s on 4 vCPUs (AMD EPYC).", "pydefect, finite-size charge corrections, 36 runs: 2 to 3 s each on 4 vCPUs, summing to 75 s.", "Its runs, timed or not, include those on the perfect crystal, and any on an element, but not those behind its hull of competing phases."]}}